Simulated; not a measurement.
{"formula": "CuInSeS", "space_group": "Cc", "property": "point defect", "of": {"defect": "Sn on In's site"}, "method": {"name": "HSE06 supercell at one k-point, with the atoms held where r²SCAN left them after a search in PBEsol, and corrected for its size", "program": "VASP 6.6.1, with our DFT code for the band gap and the permittivities, and pydefect 0.10.1 for the correction"}, "notes": ["Only the nearest neighbours are listed, so longer bonds may be left out.", "The remaining notes are on the crystal's structure and ground state.", "r²SCAN puts Cu's and Ag's filled d levels too high, so such a compound's gap is typically 0.6 to 1.1 eV too narrow, and can close."], "caution": "Some of these results are doubtful; see the notes after them.", "structure": {"cell": {"a": 8.006, "b": 8.007, "c": 6.958, "beta": 125.06}, "sites": [["Cu", "4a", 0, 0.1088, 0], ["In", "4a", 0.0193, 0.3709, 0.4992], ["Se", "4a", 0.3713, 0.1419, 0.2489], ["S", "4a", 0.401, 0.3873, 0.7497]], "relaxed_in": "r²SCAN", "starting_structure": "a calculated one from the Open Quantum Materials Database"}, "values": {"host_band_gap_eV": 1.0, "stable_charges": [1, 0], "further_charges_may_be_stable": true, "transition_levels": [{"charges": "+1/0", "above_valence_band_eV": null, "below_conduction_band_eV": null}]}, "ground_state": {"method": "r²SCAN", "program": "our DFT code", "energy_above_hull_meV_per_atom": 2, "magnetic_order": "none"}, "notes_on_the_results": {"notes": ["Charges from +1 to −1 were calculated, in a supercell of 48 atoms whose images lie 10.6 Å apart. There, at one mean-value k-point, away from Γ, VASP relaxed eleven defect structures with PBEsol, and then, with r²SCAN, the best at each charge that the defect held. A relaxation stops, often at its first step in the second functional, once it is predicted to gain under 4 meV more in the first or 8 meV in the second, and that gain is counted. One that runs out of steps may have up to 50 meV left. The size correction (after Kumagai and Oba) uses a static permittivity of 11.5 to 12.0 by axis, from our DFT code's perturbation theory with r²SCAN. That functional gives this crystal a direct gap of only 0.25 eV, so the permittivity is a rough one, from a coarse k-mesh that avoids the points of high symmetry.", "VASP then ran HSE06 on three of the defect's structures and on the perfect cell, with the atoms held. Those are the states that were stable in r²SCAN or might become so, and the hybrid hasn't tested any other charge. The valence-band top is the perfect cell's highest level, moved by r²SCAN's step from its k-point to the true top, and the gap of 1.0 eV is HSE06's by our DFT code.", "As the Fermi level rises through the gap, the defect's charge goes from +1 to 0. (+1/0) isn't settled: at a charge of 0, not every starting structure settled in the search for a distortion that traps its electron. It isn't known whether the defect can turn negative.", "Counting from the valence-band top, the study from r²SCAN's energies, in the same gap, has (+1/0) not settled.", "At a charge of +1, it has 2 S at 2.49 Å and 2 Se at 2.60 Å, where In had 2 S at 2.51 Å and 2 Se at 2.60 Å.", "These further numbers aren't settled. By HSE06's own states, at +1, 0 and −1, (+1/0) lies 0.07 eV inside the conduction band."], "on_the_method": {"known_error": "Twenty donors' levels were 0.13 eV from measured ones on average, but the eight deeper than 0.1 eV were 0.3 off and the worst 1.2."}}, "run_times": {"this_property": ["Our DFT code, r²SCAN single point (8 atoms, 60 k-points): 11 s on 4 vCPUs (AMD EPYC).", "Our DFT code, HSE06 single point with band energies (8 atoms, 75 k-points, bands at 1 k-point): 77 s on 16 vCPUs (AMD EPYC).", "Our DFT code, r²SCAN single point with band energies (8 atoms, 5×5×5 k-mesh, bands at 4 k-points): 16 s on 4 vCPUs (AMD EPYC).", "Our DFT code, r²SCAN DFPT permittivity and Born charges with their ground state (8 atoms, 48 k-points): 2.9 min on 16 vCPUs (AMD EPYC).", "Our DFT code, r²SCAN DFPT Γ-point phonons with their ground state (8 atoms, 48 k-points): 13 min on 16 vCPUs (AMD EPYC).", "pydefect, finite-size charge corrections, 12 runs: 2 s each on 4 vCPUs (AMD EPYC), summing to 24 s.", "Its runs, timed or not, include those on the perfect crystal, and the semilocal search for the defect's structures."]}}